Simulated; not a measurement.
{"material": "amorphous Sb₄₁Se₅₉", "family": "infrared chalcogenide glasses", "design": {"base": "Sb", "second": "Se", "second_percent": 59, "third": null, "third_percent": 0, "fourth": null, "fourth_percent": 0}, "nominal_atomic_percent": {"Sb": 41.0, "Se": 59.0}, "method": "One cell of this glass, which learned potentials quenched from the melt and DFT then relaxed. One cell's values scatter about the glass's. The melts were cooled under a load, which was chosen to bring six trial glasses near their measured densities. So fast a quench leaves more disorder than a real glass has, and the composition may really crystallise or unmix. VASP then calculated the cells in r²SCAN+rVV10 at one k-point, without spin. A cell counts as relaxed if no force is over 0.15 eV/Å. A learned potential proposes how the ions follow a strain or a field, and directions in which it slides are pinned. That can leave one cell's modulus a fifth too high. The moduli are Voigt's averages, an upper bound. Neighbours are counted within 0.4 Å of the sum of their covalent radii but not across four-membered rings, and their means are over the atoms. The mean bond length averages each kind of bond's median. The formation energy is from the elements' crystals and molecules, whose runs had their own cutoff and k-meshes, with no correction. The electrons' responses are plain r²SCAN's. The spectrum is of independent electrons on a finer mesh, with the empty bands raised by HSE06's shift. Tauc's line is fitted where α is 100,000 to 400,000 per cm. The index is at 1550 nm, from that spectrum alone. The index leaves out the defects' absorption, below the Tauc gap or under 0.25 eV in r²SCAN. A nearly gapless cell's index can be a fifth from the others'.", "check_against_measurements": {"summary": "Against measurements on chalcogenide films and glasses, this method's mean error, and its root-mean-square error in a change, were: density 3% low and 4% (32 cases, and 1 with no value); Young's modulus 14% low and 20% (32 cases); index 7% high and 11% (18 cases); dielectric constant κ 4% high and 24% (8 cases, and 2 with no value); Tauc gap 22% low and 29% (27 cases). Over amorphous materials of all sorts, they were 1% high and 2% for 50 bond lengths, and 1% high and 13% for 53 coordination numbers. Between like materials the Tauc gap did no better than predicting no change. There were too few cases to judge dielectric constant κ. No formation energy or thermal conductivity was compared.", "properties": {"density": {"bar": "met", "least_change_taken_as_resolved": "10%"}, "Young's modulus": {"bar": "missed, with an error in a change of 20%, against a bar of 13% and 44% for predicting no change", "least_change_taken_as_resolved": "22%"}, "refractive index": {"bar": "missed, with an error in a change of 11%, against a bar of 3.5% and 22% for predicting no change", "least_change_taken_as_resolved": "13%"}, "mean bond length": {"bar": "missed, with an error in a change of 2.7% among films, against a bar of 2% and 22% for predicting no change", "least_change_taken_as_resolved": "4%"}, "mean coordination number": {"bar": "missed, with an error in a change of 13% (15% among films), against a bar of 10% and 69% for predicting no change", "least_change_taken_as_resolved": "17%"}}, "failed": {"Tauc gap, between like materials": "an error in a change of 29%, against a bar of 9% and 24% for predicting no change"}}, "atoms_in_the_cell": {"Sb": 42, "Se": 60}, "density_g_per_cm3": 5.193, "mean_coordination": 2.451, "mean_bond_length_angstrom": 2.643, "formation_energy_ev_per_atom": -0.183, "failures": ["It gave no elastic constants. They came out unstable, which this method's noise can cause."], "structure_from_the_learned_potential": {"cubic_cell_side_angstrom": 14.457, "positions_angstrom": {"Sb": [[11.528, 10.362, 0.197], [0.297, 9.203, 12.622], [5.21, 0.803, 11.189], [13.781, 14.241, 10.524], [12.237, 9.944, 10.311], [5.004, 5.027, 1.927], [0.568, 9.168, 7.379], [12.806, 2.408, 6.105], [6.585, 6.981, 11.15], [12.051, 13.718, 3.853], [5.919, 8.692, 2.14], [7.211, 4.648, 7.641], [14.048, 6.506, 1.702], [9.691, 11.264, 3.405], [5.064, 6.728, 5.773], [7.473, 3.814, 13.563], [1.493, 14.315, 6.317], [6.614, 12.37, 13.861], [8.963, 0.5, 1.568], [10.211, 7.247, 11.388], [11.298, 11.992, 7.477], [2.822, 11.741, 14.398], [6.849, 9.307, 8.288], [10.534, 13.357, 12.483], [1.207, 13.916, 3.37], [11.304, 4.774, 8.702], [8.498, 3.706, 3.725], [2.396, 9.2, 4.253], [13.629, 6.662, 5.347], [2.365, 6.566, 10.248], [1.972, 14.238, 11.702], [4.058, 3.047, 5.861], [14.346, 4.103, 12.34], [10.471, 8.288, 6.922], [12.922, 1.131, 0.386], [2.468, 1.644, 0.115], [7.868, 12.885, 9.199], [6.712, 12.172, 5.54], [8.785, 2.13, 10.555], [11.268, 3.855, 2.668], [1.557, 2.946, 9.033], [4.939, 14.448, 2.886]], "Se": [[10.331, 13.979, 9.896], [0.99, 2.463, 6.003], [1.835, 9.048, 9.652], [12.482, 8.128, 13.612], [12.927, 14.31, 6.443], [3.419, 12.317, 3.158], [9.699, 10.871, 12.801], [5.524, 11.586, 7.835], [13.709, 11.445, 8.746], [6.844, 3.928, 10.968], [2.109, 7.258, 5.935], [11.546, 5.978, 1.254], [14.431, 4.828, 3.687], [4.909, 7.563, 8.213], [2.253, 11.657, 11.816], [11.037, 6.201, 5.345], [6.847, 0.943, 9.095], [12.632, 2.541, 8.72], [13.42, 1.372, 3.117], [12.367, 7.78, 8.799], [3.941, 3.798, 8.367], [8.529, 6.863, 9.346], [5.701, 12.713, 11.373], [7.721, 6.465, 5.839], [9.478, 1.22, 4.046], [0.914, 14.023, 0.359], [7.616, 12.542, 2.412], [10.607, 2.636, 0.473], [3.738, 7.46, 1.588], [0.301, 3.376, 0.428], [8.708, 13.444, 6.683], [9.404, 3.246, 7.702], [3.064, 1.883, 2.668], [9.904, 10.433, 9.117], [4.966, 4.51, 13.814], [2.245, 3.326, 11.619], [4.985, 14.327, 0.182], [9.857, 9.207, 1.837], [11.928, 10.091, 5.695], [6.923, 2.773, 1.912], [2.072, 10.936, 6.228], [4.093, 0.43, 5.96], [13.018, 12.525, 12.346], [12.837, 1.789, 11.993], [6.624, 2.705, 5.911], [10.976, 4.753, 11.341], [6.438, 9.602, 10.802], [3.247, 0.121, 9.453], [11.118, 13.397, 1.157], [13.924, 11.966, 3.405], [0.38, 5.359, 9.063], [0.995, 9.932, 0.553], [13.728, 8.453, 3.436], [7.843, 1.159, 12.889], [8.285, 7.04, 13.163], [7.213, 6.374, 2.169], [5.103, 10.256, 14.059], [8.164, 9.987, 5.085], [1.457, 6.828, 12.726], [5.059, 9.171, 4.767]]}}, "structure_relaxed_by_dft": {"cubic_cell_side_angstrom": 14.66, "positions_angstrom": {"Sb": [[11.622, 10.504, 0.136], [0.294, 9.497, 12.777], [5.304, 0.709, 11.378], [14.1, 14.449, 10.681], [12.37, 10.098, 10.373], [5.131, 5.189, 1.948], [0.603, 9.262, 7.464], [12.925, 2.615, 6.198], [6.665, 7.086, 11.303], [12.198, 13.87, 3.987], [6.177, 8.852, 2.038], [7.224, 4.809, 7.693], [14.015, 6.548, 1.508], [9.854, 11.394, 3.417], [5.216, 6.981, 5.702], [7.575, 3.862, 13.797], [1.351, 14.624, 6.422], [6.867, 12.542, 14.164], [9.112, 0.478, 1.636], [10.305, 7.276, 11.589], [11.555, 11.985, 7.362], [2.861, 11.873, 0.118], [6.979, 9.341, 8.368], [10.717, 13.56, 12.557], [1.218, 14.037, 3.516], [11.237, 4.869, 8.841], [8.668, 3.741, 3.639], [2.515, 9.527, 4.427], [13.803, 6.834, 5.173], [2.33, 6.706, 10.417], [2.082, 14.28, 11.89], [3.971, 3.065, 6.098], [14.549, 3.983, 12.716], [10.658, 8.24, 7.024], [13.052, 0.915, 0.506], [2.567, 1.435, 0.176], [8.081, 13.095, 9.328], [6.903, 12.382, 5.693], [8.804, 2.199, 10.746], [11.353, 3.93, 2.56], [1.482, 3.089, 9.246], [4.966, 14.642, 3.022]], "Se": [[10.523, 14.202, 10.027], [0.912, 2.607, 6.126], [1.805, 9.179, 9.768], [12.657, 8.317, 13.784], [12.95, 0.061, 6.477], [3.47, 12.496, 3.371], [9.878, 11.065, 12.841], [5.77, 11.712, 7.97], [13.847, 11.603, 8.79], [6.922, 3.993, 11.184], [2.109, 7.49, 5.964], [11.437, 6.116, 1.248], [14.571, 4.959, 3.551], [4.943, 7.706, 8.189], [2.471, 11.712, 12.128], [11.23, 6.205, 5.428], [6.916, 0.915, 9.268], [12.641, 2.695, 8.766], [13.57, 1.264, 3.097], [12.517, 7.857, 8.997], [3.931, 3.711, 8.628], [8.641, 6.949, 9.514], [5.874, 12.861, 11.726], [7.808, 6.643, 5.878], [9.638, 1.256, 4.071], [1.063, 13.958, 0.275], [7.834, 12.824, 2.598], [10.93, 2.544, 0.388], [3.975, 7.641, 1.53], [0.412, 3.168, 0.516], [8.865, 13.707, 6.854], [9.364, 3.352, 7.788], [3.08, 1.819, 2.722], [10.092, 10.644, 9.087], [5.074, 4.544, 14.056], [2.254, 3.494, 11.798], [5.097, 14.414, 0.333], [9.849, 9.406, 1.722], [12.108, 9.979, 5.718], [7.007, 2.783, 1.9], [2.131, 11.132, 6.471], [4.013, 0.465, 6.144], [13.235, 12.765, 12.474], [13.159, 1.854, 12.042], [6.552, 2.915, 5.999], [11.041, 4.762, 11.495], [6.581, 9.688, 10.883], [3.393, 14.606, 9.662], [11.235, 13.54, 1.222], [14.103, 12.104, 3.812], [0.367, 5.493, 9.174], [0.902, 10.147, 0.559], [13.801, 8.536, 3.201], [7.934, 1.216, 13.062], [8.331, 7.123, 13.32], [7.39, 6.433, 2.094], [5.507, 10.354, 14.349], [8.356, 10.212, 5.206], [1.55, 7.192, 12.877], [5.184, 9.436, 4.794]]}}, "run_times": ["melt and quench on a learned NEP in LAMMPS, and an anneal on PET-MAD-S 1.6, 6 runs (98 to 102 atoms): 839 to 1,061 s each on 4 vCPUs (AMD EPYC).", "r²SCAN+rVV10 relaxation in VASP, 5 runs (98 to 102 atoms): 662 to 2,339 s each on 16 vCPUs (AMD EPYC).", "r²SCAN response to a field in VASP, 3 runs (98 to 102 atoms): 896 to 1,610 s each on 16 vCPUs (AMD EPYC, Intel Xeon).", "r²SCAN+rVV10 force constants in VASP, 3 runs (98 to 102 atoms): 415 to 604 s each on 16 vCPUs (AMD EPYC).", "r²SCAN+rVV10 elastic constants in VASP, 4 runs (98 to 102 atoms): 655 to 1,092 s each on 16 vCPUs (AMD EPYC, Intel Xeon).", "HSE06 levels in VASP, 3 runs (98 to 102 atoms): 147 to 196 s each on 16 vCPUs (AMD EPYC, Intel Xeon).", "r²SCAN optical spectrum in VASP, 3 runs (98 to 102 atoms): 347 to 614 s each on 16 vCPUs (AMD EPYC, Intel Xeon).", "r²SCAN+rVV10 elastic constants in VASP, with no result: 1,544 s on 16 vCPUs (AMD EPYC)."]}